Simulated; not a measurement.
{"formula": "Ba2PrRuO6", "space_group": "Fm-3m", "property": "electronic permittivity and Born charges", "method": {"name": "HSE06 perturbation theory, with the ions held, on the structure from r²SCAN, in its magnetic order and averaged over that order's domains", "program": "our DFT code", "known_error": "In our tests of HSE06 on 15 magnetic insulators, beside four in which it gave no value or didn't finish, the electronic permittivity was typically 6% from the measured one, and no crystal's mean error was much over 10%, except in two compounds of Eu, whose values were 20 and 51% too high, but no tested crystal had 4f in the core or had a moment on a 4d or 5d metal."}, "notes": ["The indices and the reflectance, at normal incidence, hold well below the gap and above the vibrations, and the polarisability is by Clausius and Mossotti's relation.", "Tensors have x along a and y in the plane of a and b, and a Born tensor is that of the atom at its site's listed position, with a row for each direction of the field.", "The remaining notes are on the crystal's structure and ground state.", "Pr is calculated as trivalent, with its 4f electrons held in the core, so their moment and levels are left out. Its PAW file is pslibrary's, regenerated with an added f projector that was set by agreement with VASP.", "Pr's filled 4f level can really lie above the anions' bands, and narrow the gap greatly.", "r²SCAN can choose the wrong magnetic order, or give one to a crystal that really has none."], "caution": "Some of these results are doubtful; see the notes after them.", "values": {"electronic_permittivity": 5.01, "refractive_index": 2.24, "principal_refractive_indices": [2.239, 2.239, 2.239], "birefringence": 0.0, "reflectance_below_the_gap": 0.146, "electronic_polarisability_Å3_per_formula_unit": 21.4, "electronic_permittivity_tensor": [[5.01, 0, 0], [0, 5.01, 0], [0, 0, 5.01]], "born_charges_e": [{"site": "Ba", "mean": 2.73}, {"site": "Pr", "mean": 5.49}, {"site": "Ru", "mean": 6.3}, {"site": "O", "mean": -2.88, "tensor": [[-5.09, 0, 0], [0, -1.77, 0], [0, 0, -1.77]]}]}, "structure": {"cell": {"a": 8.554}, "sites": [["Ba", "8c", 0.25, 0.25, 0.25], ["Pr", "4a", 0, 0, 0], ["Ru", "4b", 0.5, 0.5, 0.5], ["O", "24e", 0.2719, 0, 0]], "relaxed_in": "r²SCAN", "starting_structure": "a calculated one from the Materials Project"}, "ground_state": {"method": "r²SCAN", "program": "our DFT code", "energy_above_hull_meV_per_atom": 0, "magnetic_order_without_4f_moments": "antiferromagnetic"}, "repeats": [{"of": "the electrons' response", "report": ["Electronic permittivity: no result. "]}], "notes_on_the_results": {"notes": ["Where the gap without exact exchange is narrow or closed, as it is here, HSE06's electronic permittivity can be far off.", "The structure's stability wasn't tested in HSE06. In r²SCAN a vibration at Γ is imaginary, at 91i cm⁻¹.", "The remaining notes are on the crystal's structure and ground state.", "Without a U, the gap in r²SCAN of a compound with moments on an open d shell can be several times too narrow.", "The ground state leaves out spin–orbit coupling, which is strong on Ru, and can change or remove the moments, and with them the order and any gap."]}, "run_times": {"this_property": ["Our DFT code, HSE06 single point (20 atoms, 36 k-points, spin-polarised): 3.5 min on 16 vCPUs (Intel Xeon).", "Our DFT code, HSE06 DFPT permittivity and Born charges with their ground state (20 atoms, 36 k-points, 144-point k-mesh for the field's response in a reduced basis, 2×2×2 k-mesh for the exact exchange in that response, spin-polarised): 1.7 h on 32 vCPUs (Intel Xeon).", "Together these used 55 vCPU-hours."]}}